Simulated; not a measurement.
{"formula": "RbCuZrS3", "space_group": "Cmcm", "property": "a calculation that gave no result", "of": "the paramagnet's gap, local moments and mass enhancement, from its d electrons' repulsion", "method": {"name": "DFT+DMFT, starting from the crystal as relaxed in r²SCAN", "program": "Quantum ESPRESSO 7.5", "settings": {"double_counting": "fixed", "kelvin": 600, "anion_u": true}, "in_general": "Dynamical mean-field theory solves open d shells' density–density repulsion by quantum Monte Carlo, without magnetic order, spin–orbit coupling or correlations between atoms. It starts from DFT, with a fixed U lowering anions' p levels. U is from linear response (±0.5 eV), and J 70% of the atom's. Gaps are mostly within 1 eV of measurement (Fe₂O₃'s is nearly doubled), γ within about threefold. Some Mott insulators stay metallic. Its bands are r²SCAN's, or PBEsol's if that loop fails, lets a d count run away or loses a high spin. In our tests its gaps on r²SCAN's and PBEsol's bands differed by up to about 0.8 eV, either way. On r²SCAN's its γ was lower in 9 of 10 metals, typically by 15%, and so further below measurement in 8. On r²SCAN's bands over a third of the high-spin oxides of Mn, Fe and Co didn't settle, and so got no values. On PBEsol's, the fluoride MnF₂'s gap is 2 to 4 eV too narrow. Quantum ESPRESSO gives the bands and U. TRIQS gives the orbitals and lattice sums, and w2dynamics the Monte Carlo, which TRIQS repeats. Our own scripts run the loop, fit the self-energy, and derive gaps, masses and γ."}, "notes": ["Its times may leave out other runs that it had begun."], "structure": {"cell": {"a": 3.767, "b": 14.742, "c": 9.83}, "sites": [["Rb", "4c", 0, 0.2571, 0.25], ["Cu", "4c", 0, 0.5345, 0.25], ["Zr", "4a", 0, 0, 0], ["S", "4c", 0, 0.9416, 0.25], ["S", "8f", 0, 0.3841, 0.553]], "relaxed_in": "r²SCAN", "starting_structure": "a calculated one from the Alexandria database"}, "notes_on_the_results": {"notes": ["In PBEsol without spin, the d shell of Cu has under 0.25 states in the nearest 1.5 eV of the filled bands or of the empty ones. That is this method's cut-off, so it finds no open shell to correlate."]}, "run_times": {"this_calculation": ["Quantum ESPRESSO, PBEsol ground state with its orbital projections (12 atoms): 48 s on 16 vCPUs (Intel Xeon)."]}}